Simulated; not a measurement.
{"formula": "Ce4GaSbS9", "space_group": "Aea2", "property": "a calculation that gave no result", "of": {"calculation": "a fit to the energies of spin orders", "settings": {"transition": "Curie"}}, "method": {"name": "a fit to the energies of spin orders, for the crystal as relaxed in r²SCAN", "program": "The DFT code for the ground state"}, "notes": ["The remaining notes are on the crystal's structure and ground state.", "r²SCAN leaves the 4f electron of trivalent Ce at the Fermi level, which can make an insulator a metal. A partly filled 4f shell has several states in r²SCAN, and a calculation can end in one that is up to 0.1 eV per atom above the lowest.", "Beside the open 4f shell of trivalent Ce, Eu or Yb, the gap in r²SCAN usually opens at the 4f levels, and was 4 to 8 times too narrow in our tests on five oxides.", "The ground state leaves out spin–orbit coupling, which may narrow its gap.", "r²SCAN can choose the wrong magnetic order, or give one to a crystal that really has none."], "caution": "The crystal's structure or ground state is in some doubt; see the notes after the results.", "structure": {"cell": {"a": 13.897, "b": 14.374, "c": 14.53}, "sites": [["Ce", "8b", 0.0993, 0.172, 0], ["Ce", "8b", 0.1043, 0.1127, 0.442], ["Ce", "8b", 0.1807, 0.1663, 0.7152], ["Ce", "8b", 0.1867, 0.3921, 0.4871], ["Ga", "8b", 0.0925, 0.3965, 0.2248], ["Sb", "8b", 0.1151, 0.4258, 0.759], ["S", "4a", 0, 0, 0.0047], ["S", "4a", 0, 0, 0.6385], ["S", "8b", -0.0027, 0.3099, 0.3199], ["S", "8b", 0.0704, 0.2523, 0.5714], ["S", "8b", 0.079, 0.0924, 0.2449], ["S", "8b", 0.1007, 0.4121, 0.9273], ["S", "8b", 0.1876, 0.3057, 0.1312], ["S", "8b", 0.2001, 0.4862, 0.3085], ["S", "8b", 0.2503, 0.0588, 0.5658], ["S", "8b", 0.2486, 0.2338, 0.3822]], "relaxed_in": "r²SCAN", "starting_structure": "a measured one from the Crystallography Open Database"}, "ground_state": {"method": "r²SCAN", "program": "dft", "energy_above_hull_meV_per_atom": 0, "magnetic_order": "ferromagnetic", "kind_of_order_is_decided_in_this_method": false}, "notes_on_the_results": {"notes": ["The calculation in r²SCAN gave no ordering temperature. The couplings were to be fitted to the energies of collinear orders. 11 runs were made, in cells of up to 60 atoms, of which 10 are left out, for moments that changed their sizes or directions. The k-meshes have 16 points. That leaves too few to fix the couplings, so there are no values. Spins that turn over or change size with their order don't follow a Heisenberg model.", "The remaining notes are on the crystal's structure and ground state.", "The magnetic order is undecided, since the lowest states are too close to rank with confidence."]}, "run_times": {"this_calculation": ["r²SCAN single point, with its SCF unconverged, 7 runs (60 atoms, 16 k-points, spin-polarised): 18 to 34 min each on 16 vCPUs (Intel Xeon), summing to 3.1 h.", "r²SCAN single point, 9 runs (60 atoms, 16 k-points, spin-polarised): 44 to 87 min each on 32 vCPUs, summing to 9.7 h.", "r²SCAN single point, 2 runs (60 atoms, 16 k-points, spin-polarised): 1.7 to 3.0 h each on 16 vCPUs (Intel Xeon).", "Together these used 433 vCPU-hours."]}}